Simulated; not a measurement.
{"formula": "La2Y3Se4", "space_group": "Immm", "property": "relaxed structure and formation energy", "method": {"name": "r²SCAN+rVV10", "program": "dft", "known_error": "On compounds with a large volume per atom in our tests, it missed measured formation enthalpies by 0.06 eV per atom and volumes by 1.7% on average. Its competing phases and elements may have used any of our builds. Put on one zero, their energies agreed within 0.13 meV per atom in nine of ten, but about one magnetic run in fifty ended in another state."}, "notes": ["A learned potential took the relaxation's first steps, and DFT finished it. No distortion of lower symmetry was looked for, except any that an order of spins or orbitals brings, so the crystal may be unstable against one.", "The hull is built from a list of measured and predicted phases of these elements, in the same method. Most of those were relaxed by a learned potential and then loosely by DFT, which in a few left the potential's cell as it was.", "In our tests the cohesive energies of 22 transition metals missed by 0.4 eV per atom on average, and a compound carries its elements' errors in proportion.", "The states at the Fermi level are averaged over about 0.1 eV.", "A label such as Y1 counts that element's sites, in the structure's order.", "The formation energy is relative to double hcp La, hcp Y (ferromagnetic in r²SCAN+rVV10, unlike the real metal; the moments lower that metal by about 40 meV per Y atom) and trigonal Se.", "Our list of phases has no other structure of this formula, so none was compared."], "caution": "Some of these results are doubtful; see the notes after them.", "values": {"formation_energy_eV_per_atom": -1.827, "energy_above_hull_meV_per_atom": 96, "cohesive_energy_eV_per_atom": 5.42, "band_gap_eV": 0.0, "states_at_fermi_level_per_eV_per_atom": 0.58, "unenhanced_sommerfeld_coefficient_mJ_per_K2_per_mol_of_atoms": 1.37, "density_g_per_cm3": 5.86, "volume_Å3_per_atom": 27.09, "magnetic_order": "ferromagnetic", "kind_of_order_is_decided_in_this_method": false, "net_moment_μB_per_formula_unit": 1.14, "dimensions_of_bonding": 3, "is_polar": false, "nearest_neighbours_Å": {"Y–Se": 2.83, "La–Se": 2.98}, "neighbours": {"La": "4 Se (2 at 2.98 and 2 at 3.05 Å), 3 La (1 at 3.68 and 2 at 4.01 Å) and 4 Y at 4.03 Å", "Y1": "4 Se at 2.87 Å [YSe₄ square]", "Y2": "6 Se (2 at 2.83, 2 at 2.86 and 2 at 2.97 Å) [YSe₆ octahedron]", "Se1": "4 Y (2 at 2.83 and 2 at 2.87 Å) and 2 La at 2.98 Å", "Se2": "4 Y (2 at 2.86 and 2 at 2.97 Å) and 2 La at 3.05 Å"}, "lowest_mixture_of_other_formulas": [{"formula": "LaYSe2", "space_group": "R-3m", "share_of_atoms": 0.889, "formation_energy_eV_per_atom": -2.164, "structure_is_by_analogy": true}, {"formula": "Y", "share_of_atoms": 0.111}], "energy_above_that_mixture_meV_per_atom": 96}, "structure": {"cell": {"a": 4.015, "b": 5.937, "c": 20.46}, "sites": [["La", "4i", 0, 0, 0.41], ["Y", "2a", 0, 0, 0], ["Y", "4i", 0, 0, 0.198], ["Se", "4j", 0.5, 0, 0.1005], ["Se", "4j", 0.5, 0, 0.298]], "relaxed_in": "r²SCAN+rVV10", "before_relaxation": {"source": "a calculated one from the Alexandria database", "space_group": "Immm", "cell": {"a": 4.055, "b": 5.936, "c": 20.594}, "sites": [["La", "4i", 0, 0, 0.407], ["Y", "2a", 0, 0, 0], ["Y", "4i", 0, 0, 0.1979], ["Se", "4j", 0.5, 0, 0.0997], ["Se", "4j", 0.5, 0, 0.2976]]}}, "notes_on_the_results": {"notes": ["Through its 4 Se, La shares edges with 5 Y, and corners with 4 La (La–Se–La 82 to 172°) and 6 Y. Through its 4 Se, Y1 shares edges with 4 Y, and corners with 8 La and 4 Y (Y–Se–Y 179°). Through its 6 Se, Y2 shares edges with 5 La and 7 Y, and corners with 2 La and 4 Y (Y–Se–Y 177 to 179°).", "The magnetic order is undecided, since the lowest states are too close to rank with confidence. DFT often gives a metal weak moments that the real one lacks, so this one's may not be real."]}, "run_times": {"relaxation_and_ground_state": ["The learned potential PET-MAD, first guess at the structure, which DFT may not use (9 atoms): 19 s on 4 vCPUs (Intel Xeon).", "r²SCAN+rVV10 single point, 2 runs (9 atoms): 15 s (200 k-points, light settings) and 20 s (40 k-points, spin-polarised) on 4 vCPUs.", "r²SCAN+rVV10 single point, 15 runs: from 7 s (9 atoms, 392 k-points) to 3.9 min (36 atoms, 120 k-points, spin-polarised, light settings) on 16 vCPUs, summing to 10 min.", "r²SCAN+rVV10 relaxation, 3 runs (9 atoms): from 13 s (160 k-points, 7 steps) to 26 s (200 k-points, spin-polarised, 5 steps) on 16 vCPUs (AMD EPYC), summing to 52 s.", "r²SCAN+rVV10 single point with band energies (9 atoms, 392 k-points, bands at 185 k-points, spin-polarised): 36 s on 16 vCPUs (AMD EPYC).", "Together these used 3.2 vCPU-hours."]}}